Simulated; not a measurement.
{"subject": "A step of wet etching: the Ge–Ge bond of GeH₃–GeH₃, attacked in water by OH⁻, with 3 further water molecules", "context": "The cluster is a free molecule that stands for one site of germanium, with no lattice to hold it. The etchant is met in TMAH, KOH and ammonia baths. Clusters and etchants are crossed systematically, so this needn't be a workable etch, and one step's rate isn't a film's etch rate.", "cluster_smiles": "[GeH3:1][GeH3:2]", "etchant_smiles": "[OH-:3]", "numbered_atoms": "1 is the centre, 2 leaves it, and 3 or an atom like it attacks. Protons on N, O, S and halogens are free to move, so the names are of the starting forms.", "total_charge": -1, "method": {"search": "A learned potential (OrbMol-v2), with a correction for the solvent that we fitted to DFT, searched at random for the complexes, intermediates and saddles, with protons passing directly or by way of the other molecules. It kept only paths on which the named etchant breaks the named bond, though a water may bind the centre too, and which leave the cluster's other bonds whole. So an attack by another of the molecules, on another bond or on a capping group may be faster. Most of that search ran on a quicker network that we taught to copy the potential, which then refined the lowest. All structures are closed shells, so no path by way of radicals, or of the solid's own electrons and holes, was searched.", "structures_and_vibrations": "B3LYP-D4 in PySCF, in a C-PCM continuum of water with SMD's radii (but at least 2 Å for metals), then converged the lowest candidates, followed each saddle downhill to both its ends by relaxations in short steps, and gave the vibrations, by differences of its forces. Its basis is def2-SVP on H to F, and def2-TZVP on heavier atoms without the main groups' f functions, with diffuse functions on N, chalcogens and halogens. Every structure, vibration and energy here is from DFT or beyond. ", "energies": "Final energies are single points by PySCF, in the def2-TZVPD basis with density fitting, in SMD's continuum of water at 25 °C, with SMD18's radii for Br and I and at least 2 Å for each metal. Elements past Kr have def2's scalar-relativistic core potentials, and there is no other relativity, no spin–orbit coupling and no counterpoise correction. The second continuum is C-PCM, with 1.2 times the van der Waals radii (1.32 Å for H, and at least 2.4 Å for metals) and no surface tensions. The values in a vacuum are on the same structures. There most ions with two or more negative charges don't bind their last electrons, which only the basis holds in. CCSD(T) is a composite estimate of its basis limit in a vacuum, with ωB97M-V's solvation energy added: Hartree–Fock in quadruple zeta, MP2's correlation extrapolated from triple and quadruple zeta (both by PySCF), and Psi4's DLPNO-CCSD(T) less its local MP2 in triple zeta, with its normal cut-offs, but for a tight one on pairs and looser ones on triples. The bases are jun-cc-pV(n+d)Z for H, B to F and Al to Cl, cc-pwCVnZ for the d block, and aug-cc-pwCVnZ less its highest diffuse shell for the heavier p block, with core potentials from Cu on. The d block's outer cores and the heavier p block's d shells are correlated, and other cores are frozen. On 14 small reactions of ours, the local approximation was 0.014 eV (0.6% of their mean size) from canonical CCSD(T) on average, and at most 0.04 eV (3%), and bound every complex a little too weakly.", "charges_and_bond_orders": "Charges, Wiberg's bond orders (both in intrinsic atomic orbitals) and frontier levels are ωB97M-V's in SMD. Atoms are numbered by their lines in that point's own structure, and angles are in degrees.", "free_energies": "A free energy adds to each method's energy the zero-point and thermal terms of a rigid rotor and harmonic oscillator, with Grimme's free-rotor entropy for soft modes, at 1 mol/L. Each state is the lowest arrangement that was found for it, with no symmetry number or entropy of conformers, so values are for one bond. Changes of conformer and of hydrogen bonds, the moves of protons away from an intermediate's centre or within the reactants' and products' complexes, and a metal's uptake of water are all taken to be fast.", "barriers_and_rates": "The barrier is the largest rise in free energy along the path, from the separate reactants, their complex, or any intermediate that is reached before that rise's top. B3LYP-D4, with estimated thermal terms, judges which minima off the path are so reached. But where such a minimum seemed deep enough to raise the barrier, and its way in lay within about 30 kJ/mol of that top, ωB97M-V at 25 °C settles it for all methods. Every method's barrier is along the path that is lowest by ωB97M-V, which needn't be its own lowest. Rates are Eyring's, with no tunnelling or recrossing. The continuum is that of pure water at 25 °C at every temperature, which is a rough stand-in for a hot or concentrated bath, and its own entropy is counted in the energy. Bringing molecules together costs a gas's entropy here, so a barrier from the separate reactants probably grows too fast with temperature, by roughly 15 kJ/mol in 100 K, and these rates give no reliable activation energy."}, "known_errors": "These calculations missed their check against measurements, in every method. On 31 measured rates of molecules in water, ωB97M-V's barriers are 13 kJ/mol (17%) off on average, which is over a hundredfold in rate. It orders 49 of 53 clearly different pairs of molecules' rates rightly, but its differences are about as far off as the measured ones are large. Against 19 etch rates of Si, Ge and their compounds, each taken as one site's barrier, it's 27 kJ/mol (30%) off, and orders only 16 of 21 clear pairs rightly, so it doesn't predict selectivities. Its 22 activation energies are 30 kJ/mol (51%) too low on average. No molecule tested an oxidation, fluoride's attack on Si, or any bond of Si or Ge but Si–O, and nothing tested HfO₂, ZrO₂, a low-k film or any III–V compound but AlN. For bonds of Ge, ωB97M-V rightly makes SiGe slower than Si in TMAH, but with a barrier 40 kJ/mol (46%) too high. That of Ge in H₂O₂ is 57 (83%) too high, which wrongly makes it slower than Si there, though it really etches far faster. Water's own path also runs in such a bath, so a barrier above water's doesn't mean that this etchant slows the step. In our own tests, three new searches in place of the one, with an earlier and less thorough way of following them up, moved 102 barriers by 4 kJ/mol (6%) on average, 13 of them by over 10, and by at most 26. Converging and vibrating the structures again in a triple-zeta basis on every atom moved 21 smaller cases' barriers by 1.2 kJ/mol (1.4%) on average, and by at most 4. The forces leave out the grid's response. Adding it, on a finer grid, moved 34 structures' free energies by 0.3 kJ/mol on average (0.4% of a typical barrier), and by at most 3.", "separate_reactants": {"about": "The zero of every level is the cluster alone at 1 mol/L, and the etchant together with its waters at 1 mol/L, each in the continuum.", "cluster": {"centre": "Ge1", "centre's_charge": 0.27, "centre's_neighbours": [{"atoms": "Ge1–Ge2", "group": "GeH₃, which leaves", "length_ang": 2.433, "bond_order": 1.0, "charge": 0.27}, {"atoms": "Ge1–H3", "group": "H", "length_ang": 1.543, "bond_order": 0.97, "charge": -0.09, "angle_from_the_leaving_atom": 111}, {"atoms": "Ge1–H4", "group": "H", "length_ang": 1.543, "bond_order": 0.97, "charge": -0.09, "angle_from_the_leaving_atom": 111}, {"atoms": "Ge1–H5", "group": "H", "length_ang": 1.543, "bond_order": 0.97, "charge": -0.09, "angle_from_the_leaving_atom": 111}], "highest_filled_eV": -9.832, "lowest_empty_eV": 1.434}, "etchant_with_its_waters": {"molecules": "OH⁻ + 3 H₂O", "highest_filled_eV": -9.85}}, "mechanism": "direct: no adduct of the new group was found to lie on the path", "lowest_path_found": [{"point": "the reactants' complex", "molecules": "Ge₂H₆ + OH⁻ + 3 H₂O", "free_energy_at_25_C_kJ_per_mol": {"ωB97M-V": 32.5, "PBE0-D3(BJ)": 31.7, "r²SCAN-D4": 32.3, "LC-ωPBE-D3(BJ)": 32.7, "CCSD(T)": 33.6, "ωB97M-V in C-PCM": 42.7}, "energy_without_thermal_terms_by_ωB97M-V_kJ_per_mol": -19.0, "centre": "Ge1", "centre's_charge": 0.27, "centre's_neighbours": [{"atoms": "Ge1–Ge2", "group": "GeH₃, which leaves", "length_ang": 2.432, "bond_order": 1.0, "charge": 0.26}, {"atoms": "Ge1–H7", "group": "H", "length_ang": 1.543, "bond_order": 0.97, "charge": -0.09, "angle_from_the_leaving_atom": 111}, {"atoms": "Ge1–H8", "group": "H", "length_ang": 1.543, "bond_order": 0.97, "charge": -0.09, "angle_from_the_leaving_atom": 111}, {"atoms": "Ge1–H9", "group": "H", "length_ang": 1.544, "bond_order": 0.96, "charge": -0.09, "angle_from_the_leaving_atom": 111}]}, {"point": "saddle 1", "what": "Between the two ends of its descents, Ge1–O5 forms, Ge1–Ge2 breaks and H15 moves from O5 to O4.", "unstable_mode_per_cm": "62i", "that_mode_mostly_changes": ["Ge1–Ge2"], "free_energy_at_25_C_kJ_per_mol": {"ωB97M-V": 91.7, "PBE0-D3(BJ)": 94.1, "r²SCAN-D4": 92.7, "LC-ωPBE-D3(BJ)": 109.1, "CCSD(T)": 98.5, "ωB97M-V in C-PCM": 82.7}, "energy_without_thermal_terms_by_ωB97M-V_kJ_per_mol": 33.8, "centre": "Ge1", "centre's_charge": 0.66, "centre's_neighbours": [{"atoms": "Ge1–Ge2", "group": "GeH₃, which leaves", "length_ang": 3.008, "bond_order": 0.4, "charge": -0.26}, {"atoms": "Ge1–O5", "group": "OH", "length_ang": 1.944, "bond_order": 0.52, "charge": -0.9, "hydrogen_bonds_accepted": 1, "angle_from_the_leaving_atom": 176}, {"atoms": "Ge1–H7", "group": "H", "length_ang": 1.528, "bond_order": 0.94, "charge": -0.1, "angle_from_the_leaving_atom": 86}, {"atoms": "Ge1–H8", "group": "H", "length_ang": 1.532, "bond_order": 0.93, "charge": -0.11, "angle_from_the_leaving_atom": 85}, {"atoms": "Ge1–H9", "group": "H", "length_ang": 1.534, "bond_order": 0.93, "charge": -0.1, "angle_from_the_leaving_atom": 79}]}, {"point": "intermediate 1", "what": "an intermediate with the bond broken and a new group on the centre", "molecules": "GeH₄O + GeH₃⁻ + 3 H₂O", "free_energy_at_25_C_kJ_per_mol": {"ωB97M-V": 76.8, "PBE0-D3(BJ)": 82.9, "r²SCAN-D4": 78.8, "LC-ωPBE-D3(BJ)": 98.5, "CCSD(T)": 78.9, "ωB97M-V in C-PCM": 71.5}, "energy_without_thermal_terms_by_ωB97M-V_kJ_per_mol": 19.8, "centre": "Ge1", "centre's_charge": 0.82, "centre's_neighbours": [{"atoms": "Ge1–Ge2", "group": "GeH₃, which leaves", "length_ang": 4.542, "bond_order": 0, "charge": -0.39}, {"atoms": "Ge1–O3", "group": "OH", "length_ang": 1.827, "bond_order": 0.72, "charge": -0.82, "hydrogen_bonds_accepted": 2, "angle_from_the_leaving_atom": 39}, {"atoms": "Ge1–H7", "group": "H", "length_ang": 1.533, "bond_order": 0.95, "charge": -0.1, "angle_from_the_leaving_atom": 143}, {"atoms": "Ge1–H8", "group": "H", "length_ang": 1.537, "bond_order": 0.94, "charge": -0.11, "angle_from_the_leaving_atom": 87}, {"atoms": "Ge1–H9", "group": "H", "length_ang": 1.538, "bond_order": 0.94, "charge": -0.11, "angle_from_the_leaving_atom": 87}]}, {"point": "saddle 2", "what": "Between the two ends of its descents, H15 moves from O3 to Ge2.", "unstable_mode_per_cm": "1300i", "that_mode_mostly_changes": ["O3–H15", "Ge2–H15"], "free_energy_at_25_C_kJ_per_mol": {"ωB97M-V": 104.8, "PBE0-D3(BJ)": 101.4, "r²SCAN-D4": 89.7, "LC-ωPBE-D3(BJ)": 114.1, "CCSD(T)": 105.2, "ωB97M-V in C-PCM": 92.6}, "energy_without_thermal_terms_by_ωB97M-V_kJ_per_mol": 62.5, "centre": "Ge1", "centre's_charge": 0.78, "centre's_neighbours": [{"atoms": "Ge1–Ge2", "group": "GeH₄, which leaves", "length_ang": 4.143, "bond_order": 0, "charge": -0.04}, {"atoms": "Ge1–O3", "group": "O", "length_ang": 1.793, "bond_order": 0.82, "charge": -0.91, "hydrogen_bonds_accepted": 3, "angle_from_the_leaving_atom": 43}, {"atoms": "Ge1–H7", "group": "H", "length_ang": 1.545, "bond_order": 0.93, "charge": -0.13, "angle_from_the_leaving_atom": 124}, {"atoms": "Ge1–H8", "group": "H", "length_ang": 1.545, "bond_order": 0.93, "charge": -0.13, "angle_from_the_leaving_atom": 124}, {"atoms": "Ge1–H9", "group": "H", "length_ang": 1.545, "bond_order": 0.93, "charge": -0.13, "angle_from_the_leaving_atom": 65}], "other_changing_bonds": [{"atoms": "Ge2–H15", "length_ang": 1.773, "bond_order": 0.63}, {"atoms": "O3–H15", "length_ang": 1.325, "bond_order": 0.32}]}, {"point": "the products' complex", "molecules": "GeH₃O⁻ + GeH₄ + 3 H₂O", "free_energy_at_25_C_kJ_per_mol": {"ωB97M-V": 33.6, "PBE0-D3(BJ)": 43.4, "r²SCAN-D4": 33.5, "LC-ωPBE-D3(BJ)": 35.8, "CCSD(T)": 35.0, "ωB97M-V in C-PCM": 36.7}, "energy_without_thermal_terms_by_ωB97M-V_kJ_per_mol": -9.0, "centre": "Ge1", "centre's_charge": 0.78, "centre's_neighbours": [{"atoms": "Ge1–Ge2", "group": "GeH₄, which leaves", "length_ang": 4.214, "bond_order": 0, "charge": 0.38}, {"atoms": "Ge1–O3", "group": "O", "length_ang": 1.772, "bond_order": 0.88, "charge": -0.97, "hydrogen_bonds_accepted": 3}, {"atoms": "Ge1–H7", "group": "H", "length_ang": 1.55, "bond_order": 0.92, "charge": -0.14}, {"atoms": "Ge1–H8", "group": "H", "length_ang": 1.55, "bond_order": 0.92, "charge": -0.14}, {"atoms": "Ge1–H9", "group": "H", "length_ang": 1.552, "bond_order": 0.92, "charge": -0.14}], "imaginary_modes_counted_as_real_per_cm": ["60i"]}], "barrier": {"at_25_C_kJ_per_mol": {"ωB97M-V": 104.8, "PBE0-D3(BJ)": 101.4, "r²SCAN-D4": 92.7, "LC-ωPBE-D3(BJ)": 114.1, "CCSD(T)": 105.2, "ωB97M-V in C-PCM": 92.6}, "range_over_the_methods_kJ_per_mol": 21.5, "that_range_as_percent_of_ωB97M-V's_barrier": 21, "by_ωB97M-V_it_runs": "from the separate reactants to saddle 2", "its_parts_by_ωB97M-V_kJ_per_mol": {"energy_in_a_vacuum": -1.5, "the_continuum": 64.0, "zero_point_energy": -4.1, "thermal_enthalpy": -0.1, "minus_T_times_entropy": 46.5}, "the_same_rise_by_the_structures'_B3LYP-D4_kJ_per_mol": 106.2}, "rates": [{"celsius": 25, "barrier_by_ωB97M-V_kJ_per_mol": 104.8, "log10_of_the_rate_per_second_with_1_mol_per_L_of_etchant": {"ωB97M-V": -5.6, "PBE0-D3(BJ)": -5.0, "r²SCAN-D4": -3.4, "LC-ωPBE-D3(BJ)": -7.2, "CCSD(T)": -5.6, "ωB97M-V in C-PCM": -3.4}, "log10_of_the_dilute_rate_constant_from_the_separate_reactants_by_ωB97M-V_L_per_mol_s": -5.6}, {"celsius": 80, "barrier_by_ωB97M-V_kJ_per_mol": 113.8, "log10_of_the_rate_per_second_with_1_mol_per_L_of_etchant": {"ωB97M-V": -4.0, "PBE0-D3(BJ)": -3.5, "r²SCAN-D4": -2.2, "LC-ωPBE-D3(BJ)": -5.3, "CCSD(T)": -4.0, "ωB97M-V in C-PCM": -2.2}}], "net_reaction": {"about": "That bond's reaction with the neutral reagent, between separate molecules in the continuum with no explicit water, each at 1 mol/L but for water, which is pure. Against eight measured equilibria, ωB97M-V's net reactions are 28 kJ/mol (109%) too favourable for the four in which HF replaces a borate's OH, and 6 (47%) off on average for the rest.", "smiles": "O + [GeH3][GeH3] >> [GeH4] + [OH][GeH3]", "free_energy_at_25_C_kJ_per_mol": {"ωB97M-V": 3.9, "PBE0-D3(BJ)": 15.5, "r²SCAN-D4": 6.5, "LC-ωPBE-D3(BJ)": 7.5, "CCSD(T)": 9.5, "ωB97M-V in C-PCM": 4.6}, "energy_without_thermal_terms_by_ωB97M-V_kJ_per_mol": 20.7}, "starts_in_the_search": 9029, "series": ["Ge–GeH₃, with H or GeH₃ on the centre, in which what changes is the number of GeH₃ groups on the centre", "Ge–GeH₃, with H or OH on the centre, in which what changes is the number of OH groups on the centre", "Ge–GeH₃, with H or F on the centre, in which what changes is the number of F groups on the centre", "MH₃–M′H₃, in which what changes is the elements M and M′", "GeH₃–GeH₃ with each etchant"], "structures_ang": {"the separate cluster": ["Ge -0.333 -0.964 0.664", "Ge 0.333 0.964 -0.664", "H 0.904 -1.778 1.098", "H -1.261 -1.890 -0.148", "H -1.086 -0.516 1.933", "H -0.903 1.782 -1.091", "H 1.267 1.886 0.146", "H 1.079 0.516 -1.937"], "the reactants' complex": ["Ge 2.152 0.011 -1.568", "Ge 1.239 1.659 -0.031", "O 0.482 -2.097 1.428", "O -2.165 1.448 1.992", "O -1.812 -0.933 0.984", "O -1.772 -0.677 -1.615", "H 2.107 0.536 -3.018", "H 3.621 -0.303 -1.214", "H 1.355 -1.310 -1.514", "H 2.088 2.947 -0.077", "H 1.246 1.128 1.415", "H -0.209 2.027 -0.411", "H 0.951 -2.030 0.583", "H -1.617 2.017 1.433", "H -2.035 0.515 1.605", "H -0.417 -1.652 1.256", "H -2.537 -1.525 1.230", "H -1.790 -0.790 -0.603", "H -0.888 -0.974 -1.878"], "saddle 1": ["Ge 0.349 0.739 1.057", "Ge -0.101 -1.865 2.493", "O -0.981 -0.141 -2.598", "O 0.536 2.124 -2.409", "O 0.730 2.450 0.216", "O -0.186 -2.353 -1.123", "H 1.461 0.015 0.299", "H -1.102 0.573 0.596", "H 0.587 1.151 2.516", "H -1.204 -1.678 3.627", "H -0.499 -3.359 2.100", "H 1.100 -2.253 3.466", "H -0.423 0.677 -2.530", "H 1.438 1.984 -2.732", "H 0.632 2.287 -1.423", "H -1.863 0.138 -2.309", "H 0.122 3.138 0.531", "H -0.148 -2.100 -0.183", "H -0.448 -1.528 -1.595"], "intermediate 1": ["Ge -2.658 0.664 1.100", "Ge 1.793 0.032 1.747", "O -1.120 0.362 0.161", "O 1.839 -0.546 -2.015", "O -0.607 -1.755 -1.471", "O 0.108 1.749 -1.933", "H -3.735 0.740 0.012", "H -2.497 1.989 1.863", "H -2.874 -0.519 2.058", "H 2.279 -1.194 2.654", "H 2.880 -0.254 0.593", "H 2.708 1.113 2.491", "H -0.882 -1.036 -0.846", "H 2.245 -0.448 -1.133", "H -0.313 0.299 0.753", "H 1.023 -1.072 -1.841", "H -0.556 -2.554 -0.925", "H -0.425 1.372 -1.198", "H 0.790 1.059 -2.072"], "saddle 2": ["Ge -2.036 0.755 0.615", "Ge 1.590 0.184 2.536", "O -0.400 0.176 0.163", "O 0.844 -1.077 -3.202", "O 0.792 1.393 -1.859", "O -0.239 -2.248 -0.883", "H -2.389 1.995 -0.236", "H -3.062 -0.371 0.357", "H -2.024 1.127 2.114", "H 1.206 -0.665 3.801", "H 3.034 -0.363 2.244", "H 1.931 1.566 3.202", "H 0.171 2.043 -2.218", "H 0.452 -1.589 -2.459", "H 0.445 0.187 1.183", "H 0.861 -0.161 -2.846", "H 0.313 0.978 -1.076", "H -0.346 -1.343 -0.456", "H -1.141 -2.587 -0.981"], "the products' complex": ["Ge 1.305 1.344 0.835", "Ge 0.870 -1.279 -2.434", "O -0.284 0.562 0.887", "O -1.972 1.118 -1.023", "O -0.346 -2.020 1.252", "O -1.776 1.162 2.951", "H 2.421 0.313 1.141", "H 1.559 1.954 -0.567", "H 1.374 2.478 1.892", "H 0.405 0.126 -2.852", "H -0.333 -2.086 -1.916", "H 1.475 -1.999 -3.654", "H -0.298 -1.019 1.090", "H -1.293 0.906 -0.299", "H 1.930 -1.164 -1.328", "H -1.572 0.777 -1.836", "H -0.259 -2.411 0.371", "H -1.185 0.930 2.160", "H -2.021 0.307 3.333"]}, "run_times": ["search by a learned potential (OrbMol-v2) plus a model of solvation, 2 runs (11 to 19 atoms): 298 to 1,238 s each on 16 vCPUs (AMD EPYC).", "convergence of saddles, with the descents to their ends, by B3LYP-D4 in C-PCM water, in PySCF, 2 runs (19 atoms): 397 to 562 s each on 8 vCPUs (AMD EPYC).", "relaxation of the lowest candidates by B3LYP-D4 in C-PCM water, in PySCF, 3 runs (19 atoms): 233 to 276 s each on 8 vCPUs (AMD EPYC, Intel Xeon).", "vibrations by B3LYP-D4 in C-PCM water, in PySCF, 5 runs (19 atoms): 245 to 400 s each on 16 vCPUs (AMD EPYC, Intel Xeon).", "search by a learned potential (OrbMol-v2) plus a model of solvation, 4 runs (3 to 8 atoms): 10 to 21 s each on 4 vCPUs (AMD EPYC).", "relaxation of the lowest candidates by B3LYP-D4 in C-PCM water, in PySCF, 5 runs (3 to 11 atoms): 17 to 108 s each on 4 vCPUs (AMD EPYC).", "vibrations by B3LYP-D4 in C-PCM water, in PySCF, 5 runs (3 to 11 atoms): 7 to 101 s each on 4 vCPUs (AMD EPYC).", "def2-TZVPD single points in PySCF, in four functionals in SMD water, and in ωB97M-V also in C-PCM and a vacuum, 10 runs (3 to 19 atoms): 18 to 379 s each on 4 vCPUs (AMD EPYC)."]}